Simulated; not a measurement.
{"formula": "Y2Ni4RuGe3", "space_group": "P-4m2", "property": "Bader charges", "method": {"name": "r²SCAN, with Bader's analysis of the density", "program": "our DFT code", "known_error": "In our tests on over 100 crystals, our DFT code's and VASP's mean charges of an element differed by 0.01 e in the median, and by about 0.3 e at most, in perchlorates, where our DFT code's match a calculation with all the electrons."}, "notes": ["Sites are numbered by element in the order of the structure's list, and are given only where an element's atoms differ by 0.05 e or more.", "A Bader charge is not an oxidation state: in a salt it's usually smaller, and in an alloy it also counts how the atoms share the space.", "Our own script averages the atoms' charges, and gives any maximum of the density on a bond between two like atoms of a non-metal or metalloid to those atoms.", "Electrons between the atoms, as in an electride, count as an atom's unless the density has a maximum there.", "The remaining notes are on the crystal's structure and ground state.", "r²SCAN can give a metal moments that are too large, or that the real one lacks, and can choose the wrong order."], "caution": "The crystal's structure or ground state is in some doubt; see the notes after the results.", "values": {"mean_charges_e": {"Y": 1.76, "Ni": -0.46, "Ru": -0.42, "Ge": -0.42}, "charges_of_unlike_sites_e": {"Ni1": -0.36, "Ni2": -0.35, "Ni3": -0.57, "Ge1": -0.25, "Ge2": -0.5}, "mean_basin_volumes_Å3": {"Y": 14.8, "Ni": 14.3, "Ru": 18.3, "Ge": 17.5}}, "structure": {"cell": {"a": 3.986, "c": 9.924}, "sites": [["Y", "2g", 0, 0.5, 0.2467], ["Ni", "1a", 0, 0, 0], ["Ni", "1b", 0.5, 0.5, 0], ["Ni", "2g", 0, 0.5, 0.6345], ["Ru", "1c", 0.5, 0.5, 0.5], ["Ge", "1d", 0, 0, 0.5], ["Ge", "2g", 0, 0.5, 0.8712]], "relaxed_in": "r²SCAN", "starting_structure": "a calculated one from the Alexandria database"}, "ground_state": {"method": "r²SCAN", "program": "our DFT code", "energy_above_hull_meV_per_atom": 52, "magnetic_order": "ferromagnetic"}, "notes_on_the_results": {"notes": ["The remaining notes are on the crystal's structure and ground state.", "The ground state leaves out spin–orbit coupling, which is strong on Ru, and can change or remove the moments, and with them the order and any gap."]}, "run_times": {"this_property": ["Our DFT code, r²SCAN single point with Bader charges (10 atoms, 648 k-points, spin-polarised): 54 s on 16 vCPUs (AMD EPYC)."]}}